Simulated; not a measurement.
{"formula": "LaYNi2B2N2", "space_group": "P4mm", "property": "Bader charges", "method": {"name": "r²SCAN, with Bader's analysis of the density", "program": "our DFT code", "known_error": "In our tests on over 100 crystals, our DFT code's and VASP's mean charges of an element differed by 0.01 e in the median, and by about 0.3 e at most, in perchlorates, where our DFT code's match a calculation with all the electrons."}, "notes": ["Sites are numbered by element in the order of the structure's list, and are given only where an element's atoms differ by 0.05 e or more.", "A Bader charge is not an oxidation state: in a salt it's usually smaller, and in an alloy it also counts how the atoms share the space.", "Our own script averages the atoms' charges, and gives any maximum of the density on a bond between two like atoms of a non-metal or metalloid to those atoms.", "Electrons between the atoms, as in an electride, count as an atom's unless the density has a maximum there."], "values": {"mean_charges_e": {"La": 1.72, "Y": 1.91, "Ni": -0.19, "B": 0.46, "N": -2.09}, "charges_of_unlike_sites_e": {"N1": -2.12, "N2": -2.05}, "mean_basin_volumes_Å3": {"La": 17.6, "Y": 13.6, "Ni": 12.2, "B": 6.8, "N": 14.3}}, "structure": {"cell": {"a": 3.594, "c": 7.582}, "sites": [["La", "1a", 0, 0, 0], ["Y", "1b", 0.5, 0.5, 0.3428], ["Ni", "2c", 0.5, 0, 0.6682], ["B", "1a", 0, 0, 0.5187], ["B", "1b", 0.5, 0.5, 0.8273], ["N", "1a", 0, 0, 0.3278], ["N", "1b", 0.5, 0.5, 0.0208]], "relaxed_in": "r²SCAN", "starting_structure": "a calculated one from the Open Quantum Materials Database"}, "ground_state": {"method": "r²SCAN", "program": "our DFT code", "energy_above_hull_meV_per_atom": 44, "magnetic_order": "none"}, "run_times": {"this_property": ["Our DFT code, r²SCAN single point with Bader charges (8 atoms, 968 k-points): 34 s on 4 vCPUs (AMD EPYC)."]}}